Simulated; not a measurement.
{"formula": "Li2In2GeSe6", "space_group": "Cc", "property": "relaxed structure and ground state", "method": {"name": "BLYP", "program": "dft", "in_general": "The crystal is relaxed with density functional theory in a plane-wave PAW code, using BLYP, a GGA functional, with spin. DFT starts from a learned potential's guess (PET-MAD or PET-OMat) where that lies near the starting structure, and from the starting structure too where the guess goes far. A few collinear magnetic orders are tried wherever a moment survives, and the relaxation keeps the starting symmetry unless such an order lowers it. All this is at 0 K, for perfectly ordered crystals, without zero-point energy, spin–orbit coupling, a Hubbard U or long-range dispersion forces."}, "structure": {"cell": {"a": 13.332, "b": 7.812, "c": 13.242, "beta": 109.7}, "sites": [["Li", "4a", 0, 0.1098, 0], ["Li", "4a", 0.2034, 0.2855, 0.6613], ["In", "4a", 0.0132, 0.4106, 0.307], ["In", "4a", 0.342, 0.0695, 0.0023], ["Ge", "4a", 0.268, 0.2304, 0.2473], ["Se", "4a", 0.0096, 0.2544, 0.4869], ["Se", "4a", 0.1972, 0.2518, 0.0559], ["Se", "4a", 0.2003, 0.9771, 0.3027], ["Se", "4a", 0.2135, 0.4842, 0.3182], ["Se", "4a", 0.3902, 0.2211, 0.6179], ["Se", "4a", 0.4588, 0.2454, 0.3086]], "relaxed_in": "BLYP", "starting_structure": "a measured one from the Crystallography Open Database", "before_relaxation": {"space_group": "Cc", "cell": {"a": 12.723, "b": 7.453, "c": 12.67, "beta": 109.83}, "sites": [["Li", "4a", 0, 0.099, 0], ["Li", "4a", 0.2073, 0.306, 0.6514], ["In", "4a", 0.0189, 0.4084, 0.3067], ["In", "4a", 0.3421, 0.0711, 0.0029], ["Ge", "4a", 0.2721, 0.2323, 0.2472], ["Se", "4a", 0.0131, 0.2558, 0.4877], ["Se", "4a", 0.1963, 0.264, 0.0536], ["Se", "4a", 0.1995, 0.9772, 0.3009], ["Se", "4a", 0.2247, 0.4853, 0.3295], ["Se", "4a", 0.3947, 0.2253, 0.6164], ["Se", "4a", 0.4654, 0.248, 0.299]]}}, "values": {"volume_Å3_per_atom": 29.51, "density_g_per_cm3": 4.04, "formation_energy_eV_per_atom": -0.733, "band_gap_eV": 1.09, "least_direct_gap_eV": 1.09, "magnetic_order": "none"}, "measured": ["Measured at an unlisted temperature: a = 12.723 Å, b = 7.453 Å, c = 12.670 Å and β = 109.83° (Yin et al., Inorganic Chemistry, 2012; COD 4329226). The relaxed volume is 14.9% larger. In the measured cell, the relaxed fractional coordinates put every atom within 0.19 Å of its measured place."], "notes_on_the_results": {"notes": ["Relaxed Li₂In₂GeSe₆: space group Cc, 22 atoms in the primitive cell, 29.51 Å³ per atom, 4.04 g/cm³", "Neighbours: Li1 and Li2 have 4 Se at 2.66 to 2.86 Å [LiSe₄, with angles of 87 to 123°]. In1 and In2 have 4 Se at 2.68 to 2.72 Å [InSe₄ tetrahedron, angles 90 to 118°]. Ge has 4 Se (2 at 2.39, 1 at 2.40 and 1 at 2.41 Å) [GeSe₄ tetrahedron, angles 105 to 114°]. Se1 and Se5 have 2 In at 2.69 Å and 2 Li at 2.78 to 2.86 Å. Se2, Se3, Se4 and Se6 have 1 Ge at 2.39 to 2.41 Å, 1 In at 2.68 to 2.72 Å and 1 Li at 2.66 to 2.79 Å. The shortest In–Ge distance is 3.90 Å, Li–Ge 3.92 Å and In–In 3.99 Å.", "DFT ends in this structure both from the starting structure and from a learned potential's guess.", "Formation energy: −0.733 eV per atom, from bcc Li (space group Im-3m), tetragonal In (space group I4/mmm), Ge (space group Fd-3m) and trigonal Se (space group P3_121).", "Magnetism: no moments survive from a start with parallel spins.", "Band gap (BLYP): 1.09 eV, direct, at Γ."]}, "run_times": {"this_calculation": ["The learned potential PET-MAD, first guess at the structure, which DFT may not use (22 atoms): 12 s on 4 vCPUs (AMD EPYC).", "BLYP single point, 3 runs (22 atoms): from 33 s (18 k-points, spin-polarised) to 48 s (64 k-points) on 4 vCPUs (AMD EPYC), summing to 1.9 min.", "BLYP relaxation (22 atoms, 18 k-points, 8 steps): 17 s on 16 vCPUs (AMD EPYC).", "BLYP relaxation (22 atoms, 15 k-points, 6 steps): 30 s on 4 vCPUs (AMD EPYC).", "BLYP single point with band energies (22 atoms, 18 k-points, bands at 50 k-points): 19 s on 16 vCPUs (AMD EPYC).", "BLYP single point with band energies (22 atoms, 18 k-points, bands at 5 k-points): 25 s on 4 vCPUs (AMD EPYC).", "Together these used 22 vCPU-minutes."]}}